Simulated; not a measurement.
{"formula": "Pd8Si", "space_group": "I4/mmm", "property": "relaxed structure and formation energy", "method": {"name": "r²SCAN", "program": "dft", "known_error": "On alloys and other crystals with few anions or none in our tests, it missed measured formation enthalpies by 0.05 eV per atom and volumes by 1.5% on average. Its competing phases and elements may have used any of our builds. Put on one zero, their energies agreed within 0.13 meV per atom in nine of ten, but about one magnetic run in fifty ended in another state."}, "notes": ["A learned potential took the relaxation's first steps, and DFT finished it. No distortion of lower symmetry was looked for, except any that an order of spins or orbitals brings, so the crystal may be unstable against one.", "The hull is built from a list of measured and predicted phases of these elements, in the same method. Most of those were relaxed by a learned potential and then loosely by DFT, which in a few left the potential's cell as it was.", "In our tests the cohesive energies of 22 transition metals missed by 0.4 eV per atom on average, and a compound carries its elements' errors in proportion.", "The states at the Fermi level are averaged over about 0.1 eV.", "A label such as Pd1 counts that element's sites, in the structure's order.", "The formation energy is relative to fcc Pd (ferromagnetic in r²SCAN, unlike the real metal; the moments lower that metal by about 10 meV per Pd atom) and diamond Si.", "Our list of phases has no other structure of this formula, so none was compared."], "caution": "Some of these results are doubtful; see the notes after them.", "structure": {"cell": {"a": 8.187, "c": 3.903}, "sites": [["Pd", "8h", 0.3378, 0.3378, 0], ["Pd", "8i", 0.3278, 0, 0], ["Si", "2a", 0, 0, 0]], "relaxed_in": "r²SCAN", "before_relaxation": {"source": "a calculated one from the Alexandria database", "space_group": "I4/mmm", "cell": {"a": 8.246, "c": 3.967}, "sites": [["Pd", "8h", 0.3374, 0.3374, 0], ["Pd", "8i", 0.3271, 0, 0], ["Si", "2a", 0, 0, 0]]}}, "values": {"formation_energy_eV_per_atom": -0.193, "energy_above_hull_meV_per_atom": 83, "cohesive_energy_eV_per_atom": 4.36, "band_gap_eV": 0.0, "states_at_fermi_level_per_eV_per_atom": 1.11, "unenhanced_sommerfeld_coefficient_mJ_per_K2_per_mol_of_atoms": 2.63, "density_g_per_cm3": 11.16, "volume_Å3_per_atom": 14.53, "magnetic_order": "none", "dimensions_of_bonding": 3, "is_polar": false, "nearest_neighbours_Å": {"Pd–Pd": 2.66, "Pd–Si": 2.68}, "neighbours": {"Pd1": "10 Pd at 2.66 to 2.82 Å and 2 Si at 2.71 Å [cuboctahedron]", "Pd2": "1 Si at 2.68 Å and 11 Pd at 2.72 to 2.82 Å [cuboctahedron]", "Si": "12 Pd (4 at 2.68 and 8 at 2.71 Å) [cuboctahedron]"}, "shortest_distances_of_other_pairs_Å": {"Si–Si": 3.9}, "lowest_mixture_of_other_formulas": [{"formula": "Pd9Si2", "space_group": "Pnma", "share_of_atoms": 0.611, "formation_energy_eV_per_atom": -0.451, "structure_is_from": "the Materials Project"}, {"formula": "Pd", "share_of_atoms": 0.389}], "energy_above_that_mixture_meV_per_atom": 83}, "notes_on_the_results": {"notes": ["In a separate calculation of its elastic constants at 0 K, a strain lowered the structure's energy, so it came out mechanically unstable. These values are for it undistorted.", "No lower state came from starting with parallel or opposed spins. The first, coarse run had moments, which died in the relaxation."]}, "run_times": {"relaxation_and_ground_state": ["The learned potential PET-MAD, first guess at the structure, which DFT may not use (9 atoms): 13 s on 4 vCPUs (AMD EPYC).", "r²SCAN single point, 11 runs: from 6 s to 28 s (both of those: 9 atoms, 320 k-points, spin-polarised, light settings) on 4 vCPUs, summing to 2.7 min.", "r²SCAN single point (18 atoms, 160 k-points, spin-polarised, light settings): 8 s on 16 vCPUs (Intel Xeon).", "r²SCAN relaxation, 2 runs (9 atoms, 320 k-points, spin-polarised, 5 steps): 20 to 33 s each on 4 vCPUs.", "r²SCAN single point with band energies (9 atoms, 320 k-points, bands at 159 k-points): 27 s on 4 vCPUs (Intel Xeon Platinum 8375C).", "Together these used 19 vCPU-minutes."]}}